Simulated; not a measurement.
{"formula": "La5GaSn2", "space_group": "I4/mcm", "property": "orbital make-up of the electronic states", "method": {"name": "r²SCAN, with Löwdin's projections of the states", "program": "our DFT code", "known_error": "In our tests on 61 crystals, our DFT code and VASP agreed within 0.05 eV on a centre and 1 point on a share nine times in ten, but another choice of orbitals often changes a share by 10 to 60% of itself, and typically moves a centre by 0.1 eV, or by 0.3 for an early metal's d and 0.7 for a metal's p."}, "notes": ["Our DFT code projects the states on free atoms' orbitals, made orthogonal by Löwdin's method, and our own script averages over energy, so counts and shares are approximate.", "A shell's centre is the mean energy of the middle 80% of its filled states, over all its element's atoms, and its marks are the means around their 10% and 90% points. Its count includes its share of the bonds, so a formally empty shell has one too.", "Energies are from the Fermi level, and states are counted down to −12 eV, or −17 for La 5d, Ga 4s, Ga 4p, Sn 5s and Sn 5p. A shell may have gaps between its marks, so its centre is a mean and needn't be a level. Weight in a distant band can pull a mark far out, and the centre too.", "Densities of states are of both spins, and are converged to about 5%, except beside narrow peaks and in dips. Those at the Fermi level are averaged over about 0.1 eV, so beside a steep edge they take in its tail.", "The rest of the states lies in shells that aren't named, such as most elements' outer s, or in no orbital, as between the atoms. Most metals' empty p shells aren't projected on, so their neighbours' counts and shares take in part of that weight.", "The d shell of La is wide enough to take in part of the neighbours' states, so its weight in the filled states and at the Fermi level can be too high.", "The f shell of La is empty in the free atom, so its count is mixed in from other states, and its weight in the filled states and at the Fermi level depends much on the projection.", "These states are calculated without spin–orbit coupling, which would split Sn 5p.", "The remaining notes are on the crystal's structure and ground state.", "r²SCAN can give a metal moments that are too large, or that the real one lacks, and can choose the wrong order."], "values": {"filled_shells": {"La 5d": {"electrons_per_atom": 2.1, "centre_eV": -1.44, "lower_mark_eV": -4.8, "upper_mark_eV": -0.3}, "La 4f": {"electrons_per_atom": 0.1, "centre_eV": -1.02, "lower_mark_eV": -3.0, "upper_mark_eV": -0.2}, "Ga 4s": {"electrons_per_atom": 1.2, "centre_eV": -5.62, "lower_mark_eV": -6.4, "upper_mark_eV": -3.9}, "Ga 4p": {"electrons_per_atom": 2.1, "centre_eV": -1.12, "lower_mark_eV": -3.1, "upper_mark_eV": -0.5}, "Sn 5s": {"electrons_per_atom": 1.4, "centre_eV": -6.97, "lower_mark_eV": -7.3, "upper_mark_eV": -6.3}, "Sn 5p": {"electrons_per_atom": 3.0, "centre_eV": -1.65, "lower_mark_eV": -2.6, "upper_mark_eV": -0.7}}, "states_at_the_fermi_level_per_eV_per_atom": 0.79, "mean_states_per_eV_per_atom_in_ranges_from_the_fermi_level": {"−1.5 to 0 eV": 0.97, "−0.3 to 0 eV": 0.7, "0 to 0.3 eV": 0.84, "0 to 1.5 eV": 1.18}, "shares_at_the_fermi_level_percent": {"La 5d": 75, "La 4f": 6, "Sn 5p": 6, "Ga 4p": 5, "Sn 5s": 1, "the rest": 7}, "states_at_the_fermi_level_per_eV_per_atom_of_its_element": {"La 5d": 0.95, "La 4f": 0.076, "Ga 4s": 0.019, "Ga 4p": 0.3, "Sn 5s": 0.017, "Sn 5p": 0.19}}, "structure": {"cell": {"a": 12.695, "c": 6.471}, "sites": [["La", "4b", 0, 0.5, 0.25], ["La", "16k", 0.081, 0.2098, 0], ["Ga", "4a", 0, 0, 0.25], ["Sn", "8h", 0.1604, 0.6604, 0]], "relaxed_in": "r²SCAN", "starting_structure": "a calculated one from the Alexandria database"}, "ground_state": {"method": "r²SCAN", "program": "our DFT code", "energy_above_hull_meV_per_atom": 5, "magnetic_order": "ferromagnetic"}, "notes_on_the_results": {"notes": ["Within 1.5 eV of the Fermi level the density of states, per eV and atom and averaged over about 0.1 eV, is highest (2.01) at the upper end of that range. Within 1.5 eV of the Fermi level it is lowest (0.50) at −0.30 eV."]}, "run_times": {"this_property": ["Our DFT code, r²SCAN single point with density of states (16 atoms, 6×6×6 k-mesh, 12×12×12 k-mesh for the density of states, spin-polarised): 3.8 min on 16 vCPUs (AMD EPYC)."]}}